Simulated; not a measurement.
{"formula": "BiSbTe3", "space_group": "R3m", "property": "phonon spectrum", "method": {"name": "harmonic phonons by finite displacements in r²SCAN+rVV10", "program": "The DFT code for the forces and phonopy 4.13 for the interpolation, with our own scripts for the force constants and sums", "known_error": "In our tests of r²SCAN on insulators without moments, the highest optical frequency at Γ, without any longitudinal shift, was typically 1.3% from the measured one (91 crystals) and the entropy at 298 K 1.2% (62), with nine in ten within about 6 and 4%, but one soft polar mode was 30% too low."}, "notes": ["The force constants are from frozen waves at 8 distinct wavevectors, on a superlattice that is at least 17 Å across.", "The LO–TO splitting is from Born charges and ε∞ found by perturbation theory with r²SCAN.", "The optical frequencies at Γ are without the shift of the longitudinal modes.", "The sums over the modes are given whether or not the crystal survives to each temperature, and leave out anharmonicity and thermal expansion.", "An instability between the calculated wavevectors could be missed, as could a weak one to a uniform strain.", "The Debye temperature is that of a Debye spectrum with the same mean frequency, and can lie far from the usual one, which rests on the sound waves.", "The dispersion's lines are in the reciprocal axes of the conventional cell, and run from Γ up to the wave that doubles the primitive cell. A point with * is interpolated, which is least sure for the lowest branches, and can make a real mode imaginary. At ζ = 0 the longitudinal modes have their shift for that direction.", "Wavevectors q are in the reciprocal axes of the conventional cell.", "The vibrations are calculated without spin–orbit coupling, which can shift them with such heavy atoms.", "The remaining notes are on the crystal's structure and ground state.", "Without spin–orbit coupling, the gap in r²SCAN+rVV10 of a compound of Pb, Bi or Po can be far wider than the real one, as it is in PbTe and Bi₂Te₃.", "With spin–orbit coupling a gap in r²SCAN+rVV10 is usually too narrow, so it needn't be nearer the real one than the gap without."], "structure": {"cell": {"a": 4.338, "c": 31.251}, "sites": [["Bi", "3a", 0, 0, 0], ["Sb", "3a", 0, 0, 0.2046], ["Te", "3a", 0, 0, 0.3893], ["Te", "3a", 0, 0, 0.6006], ["Te", "3a", 0, 0, 0.8181]], "relaxed_in": "r²SCAN+rVV10", "starting_structure": "a calculated one from the Materials Project"}, "values": {"has_imaginary_modes": false, "highest_frequency_cm-1": 168, "optical_frequencies_at_gamma_cm-1": [42, 42, 64, 64, 66, 102, 102, 111, 112, 112, 141, 164], "highest_longitudinal_frequency_at_gamma_cm-1": 166, "frequencies_at_zone_boundary_cm-1": {"q = (0, 0, 3/2)": [15, 15, 24, 40, 40, 59, 80, 80, 104, 104, 108, 108, 117, 148, 168], "q = (1/2, 0, 1/2)": [32, 40, 58, 60, 61, 72, 76, 82, 100, 101, 102, 105, 110, 122, 147], "q = (0, 1/2, 1)": [34, 42, 57, 58, 59, 78, 78, 80, 95, 102, 103, 108, 110, 124, 148]}, "dispersion_cm-1": {"(ζ, 0, 0)": {"ζ = 0": [0, 0, 0, 42, 42, 64, 66, 102, 102, 111, 111, 112, 134, 141, 164], "ζ = 3/8*": [39, 41, 52, 53, 61, 72, 75, 83, 92, 99, 103, 107, 115, 125, 148], "ζ = 3/4": [32, 33, 43, 47, 60, 64, 73, 76, 98, 102, 105, 114, 124, 134, 148], "ζ = 9/8*": [18, 18, 32, 44, 52, 60, 75, 89, 102, 103, 108, 115, 125, 143, 159], "ζ = 3/2": [34, 42, 57, 58, 59, 78, 78, 80, 95, 102, 103, 108, 110, 124, 148]}, "(ζ, ζ, 0)": {"ζ = 0": [0, 0, 0, 42, 42, 64, 66, 102, 102, 111, 111, 112, 134, 141, 164], "ζ = 1/6*": [32, 37, 45, 53, 57, 66, 74, 85, 90, 101, 102, 112, 125, 134, 140], "ζ = 1/4": [37, 44, 56, 61, 64, 69, 76, 79, 96, 105, 108, 108, 118, 121, 133], "ζ = 1/3*": [40, 51, 56, 60, 70, 73, 76, 78, 88, 107, 109, 110, 117, 123, 130], "ζ = 1/2": [34, 42, 57, 58, 59, 78, 78, 80, 95, 102, 103, 108, 110, 124, 148]}, "(0, 0, ζ)": {"ζ = 0": [0, 0, 0, 42, 42, 64, 64, 66, 102, 102, 112, 112, 117, 147, 166], "ζ = 3/8*": [6, 6, 8, 42, 42, 65, 66, 66, 103, 103, 111, 111, 117, 147, 166], "ζ = 3/4*": [10, 10, 16, 41, 41, 63, 72, 72, 103, 103, 110, 110, 117, 147, 167], "ζ = 9/8*": [14, 14, 22, 41, 41, 60, 78, 78, 104, 104, 109, 109, 117, 148, 168], "ζ = 3/2": [15, 15, 24, 40, 40, 59, 80, 80, 104, 104, 108, 108, 117, 148, 168]}}, "density_of_states": {"bin_width_cm-1": 10, "percent_of_modes": [0, 1, 2, 8, 7, 11, 8, 11, 6, 8, 16, 7, 6, 4, 4, 1, 0]}, "mean_frequency_cm-1": 84, "mean_frequency_by_element_cm-1": {"Bi": 68, "Sb": 87, "Te": 89}, "debye_temperature_of_the_mean_frequency_K": 162, "widest_gap_cm-1": 0, "zero_point_energy_meV_per_atom": 15.7, "vibrational_free_energy_meV_per_atom": {"50 K": 14, "100 K": 4, "200 K": -30, "298 K": -76, "600 K": -262, "1000 K": -569}, "vibrational_entropy_J_per_K_mol_atoms": {"50 K": 10.9, "100 K": 24.1, "200 K": 40.2, "298 K": 49.9, "600 K": 67.2, "1000 K": 79.9}, "isochoric_heat_capacity_J_per_K_mol_atoms": {"50 K": 15.6, "100 K": 21.8, "200 K": 24.1, "298 K": 24.6, "600 K": 24.8, "1000 K": 24.9}, "isochoric_specific_heat_at_298_K_J_per_g_K": 0.172, "mean_on_site_force_constant_N_per_m": {"Bi": 72, "Sb": 65, "Te": 66}, "rms_displacement_along_one_axis_at_298_K_Å": {"Bi": 0.127, "Sb": 0.129, "Te": 0.114}, "rms_displacement_along_one_axis_at_0_K_Å": {"Bi": 0.039, "Sb": 0.045, "Te": 0.042}, "rms_displacement_by_axis_at_298_K_Å": {"Bi": {"c": 0.142, "perpendicular to c": 0.118}, "Sb": {"c": 0.14, "perpendicular to c": 0.122}, "Te": {"c": 0.116, "perpendicular to c": 0.113}}}, "measured": ["Measured on BiSbTe3 (alloy, R-3m): highest zone-centre phonon 155.5 cm⁻¹ (Raman)."], "ground_state": {"method": "r²SCAN+rVV10", "program": "dft", "energy_above_hull_meV_per_atom": 2, "magnetic_order": "none"}, "notes_on_the_results": {"notes": ["The zone's boundary is listed only where a wave doubles the cell. The softest mode there has 42% of its kinetic energy on Te, 36% on Bi and 22% on Sb, and moves the atoms mostly perpendicular to c.", "The spectrum has no gap wider than 6 cm⁻¹."]}, "run_times": {"this_property": ["r²SCAN+rVV10 single point (5 atoms, 512 k-points): 29 s on 4 vCPUs (AMD EPYC).", "r²SCAN+rVV10 single point, 71 runs: from 18 s (5 atoms, 512 k-points) to 2.0 min (20 atoms, 128 k-points) on 16 vCPUs, summing to 73 min.", "r²SCAN DFPT permittivity and Born charges with their ground state (5 atoms, 338 k-points, further k-points of its own for the field's response): 64 s on 16 vCPUs (AMD EPYC).", "phonopy, phonon spectrum and thermal properties from given force constants (5 atoms): 2 s on 4 vCPUs (AMD EPYC).", "phonopy, phonon density of states from given force constants (5 atoms): 2 s on 4 vCPUs (AMD EPYC).", "phonopy, phonon dispersion from given force constants (5 atoms): 2 s on 4 vCPUs (AMD EPYC).", "Together these used 20 vCPU-hours."]}}